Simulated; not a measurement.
{"formula": "HfTa5Mn4", "space_group": "P4/mmm", "property": "plasma frequency and Fermi velocity", "method": {"name": "r²SCAN", "program": "The DFT code and BoltzTraP2 26.3.1", "known_error": "In our tests on 28 metals, its plasma frequencies missed the measured ones by 13% in the median and were mostly too high, most of all in the magnets Fe and FeSn, at 1.7 and 2.6 times the measured."}, "notes": ["BoltzTraP2 interpolated the bands from 2189 irreducible k-points. The sums over the Fermi surface are at 300 K, without spin–orbit coupling. The plasma frequency is Drude's, unscreened. All electrons are taken to have one mean free path λ, which isn't calculated. Correlations that make electrons heavier are left out."], "values": {"plasma_frequency_eV": 3.79, "rms_fermi_velocity_1e5_m_per_s": 4.05, "resistivity_times_mean_free_path_1e-16_ohm_m2": 15.1, "lowest_plasma_frequency_eV": 3.05, "highest_plasma_frequency_eV": 4.11, "resistivity_times_mean_free_path_along_best_axis_1e-16_ohm_m2": 12.6, "resistivity_times_mean_free_path_along_worst_axis_1e-16_ohm_m2": 24.5}, "structure": {"cell": {"a": 3.063, "c": 16.25}, "sites": [["Hf", "1a", 0, 0, 0], ["Ta", "1d", 0.5, 0.5, 0.5], ["Ta", "2h", 0.5, 0.5, 0.1274], ["Ta", "2h", 0.5, 0.5, 0.3134], ["Mn", "2g", 0, 0, 0.2197], ["Mn", "2g", 0, 0, 0.4066]], "relaxed_in": "r²SCAN", "starting_structure": "a calculated one from the Alexandria database"}, "ground_state": {"method": "r²SCAN", "program": "dft", "energy_above_hull_meV_per_atom": 57, "magnetic_order": "none"}, "notes_on_the_results": {"notes": ["The plasma frequency is 4.11 eV in the ab plane and 3.05 along c, with a root mean square of 3.79. On their own k-mesh, these sums have 0.51 states per eV and atom at the Fermi level.", "The resistivity times λ is 12.6 × 10⁻¹⁶ Ω m² in the ab plane and 24.5 along c, with a harmonic mean of 15.1."]}, "run_times": {"this_property": ["r²SCAN single point with band energies (10 atoms, 324 k-points, bands at 63 k-points): 17 s on 4 vCPUs (AMD EPYC).", "r²SCAN single point with band energies, 9 runs (10 atoms, 324 k-points): from 8 s (bands at 330 k-points) to 25 s (bands at 1,094 k-points) on 16 vCPUs (AMD EPYC), summing to 2.7 min.", "BoltzTraP2, band interpolation and Boltzmann transport, 5 runs (10 atoms, 7 bands): from 4 s (144 irreducible k-points) to 33 s (2,189 irreducible k-points) on 4 vCPUs (AMD EPYC), summing to 55 s.", "Together these used 49 vCPU-minutes."]}}